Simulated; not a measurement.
{"formula": "Ca4P2O", "space_group": "I4/mmm", "property": "phonon spectrum", "method": {"name": "harmonic phonons by finite displacements in r²SCAN", "program": "The DFT code for the forces and phonopy 4.13 for the interpolation, with our own scripts for the force constants and sums", "known_error": "In our tests of r²SCAN on insulators without moments, the highest optical frequency at Γ, without any longitudinal shift, was typically 1.3% from the measured one (91 crystals) and the entropy at 298 K 1.2% (62), with nine in ten within about 6 and 4%, but one soft polar mode was 30% too low."}, "notes": ["The force constants are from frozen waves at 10 distinct wavevectors, on a superlattice that is at least 12 Å across.", "The LO–TO splitting is from Born charges and ε∞ found by perturbation theory with r²SCAN.", "The optical frequencies at Γ are without the shift of the longitudinal modes.", "The sums over the modes are given whether or not the crystal survives to each temperature, and leave out anharmonicity and thermal expansion.", "An instability between the calculated wavevectors could be missed, as could a weak one to a uniform strain.", "The Debye temperature is that of a Debye spectrum with the same mean frequency, and can lie far from the usual one, which rests on the sound waves.", "The dispersion's lines are in the reciprocal axes of the conventional cell, and run from Γ up to the wave that doubles the primitive cell. A point with * is interpolated, which is least sure for the lowest branches, and can make a real mode imaginary. At ζ = 0 the longitudinal modes have their shift for that direction.", "Wavevectors q are in the reciprocal axes of the conventional cell.", "The remaining notes are on the crystal's structure and ground state.", "The gap in r²SCAN is typically 20 to 30% too narrow, by our tests."], "structure": {"cell": {"a": 4.486, "c": 15.042}, "sites": [["Ca", "4c", 0, 0.5, 0], ["Ca", "4e", 0, 0, 0.1732], ["P", "4e", 0, 0, 0.3638], ["O", "2a", 0, 0, 0]], "relaxed_in": "r²SCAN", "starting_structure": "a calculated one from the Materials Project"}, "values": {"has_imaginary_modes": false, "highest_frequency_cm-1": 516, "optical_frequencies_at_gamma_cm-1": [107, 107, 132, 133, 133, 138, 164, 164, 176, 176, 211, 239, 261, 261, 282, 317, 461, 461], "highest_longitudinal_frequency_at_gamma_cm-1": 504, "frequencies_at_zone_boundary_cm-1": {"q = (1/2, 1/2, 0)": [38, 63, 89, 95, 138, 153, 166, 182, 187, 188, 193, 199, 211, 211, 252, 261, 262, 278, 409, 500, 500], "q = (0, 0, 1)": [69, 69, 96, 96, 120, 128, 128, 138, 153, 153, 155, 181, 181, 201, 238, 261, 261, 337, 358, 461, 461], "q = (1/2, 0, 1/2)": [85, 93, 98, 114, 115, 143, 152, 155, 160, 193, 197, 213, 230, 235, 237, 242, 258, 282, 355, 464, 516]}, "dispersion_cm-1": {"(ζ, 0, 0)": {"ζ = 0": [0, 0, 0, 107, 127, 132, 133, 133, 139, 164, 164, 176, 211, 239, 243, 261, 282, 288, 317, 461, 504], "ζ = 1/4*": [61, 73, 99, 113, 116, 120, 128, 144, 165, 166, 184, 201, 204, 240, 247, 258, 279, 298, 310, 463, 512], "ζ = 1/2": [82, 93, 98, 115, 126, 132, 143, 160, 176, 190, 193, 209, 226, 230, 237, 249, 267, 276, 355, 464, 516], "ζ = 3/4*": [69, 98, 99, 99, 121, 129, 141, 143, 155, 179, 187, 187, 213, 222, 231, 250, 295, 309, 316, 463, 502], "ζ = 1": [69, 69, 96, 96, 120, 128, 128, 138, 153, 153, 155, 181, 181, 201, 238, 261, 261, 337, 358, 461, 461]}, "(ζ, ζ, 0)": {"ζ = 0": [0, 0, 0, 107, 127, 132, 133, 133, 139, 164, 164, 176, 211, 239, 243, 261, 282, 288, 317, 461, 504], "ζ = 1/8*": [51, 60, 82, 106, 108, 117, 133, 143, 156, 172, 177, 185, 205, 238, 250, 262, 280, 296, 306, 464, 508], "ζ = 1/4": [79, 92, 103, 106, 107, 119, 133, 172, 176, 183, 191, 198, 202, 233, 251, 263, 278, 285, 331, 476, 512], "ζ = 3/8*": [59, 85, 93, 98, 132, 132, 160, 176, 183, 185, 198, 206, 210, 218, 257, 258, 267, 276, 382, 492, 507], "ζ = 1/2": [38, 63, 89, 95, 138, 153, 166, 182, 187, 188, 193, 199, 211, 211, 252, 261, 262, 278, 409, 500, 500]}, "(0, 0, ζ)": {"ζ = 0": [0, 0, 0, 107, 107, 133, 133, 139, 164, 164, 168, 176, 176, 211, 261, 261, 282, 315, 358, 461, 461], "ζ = 1/4*": [23, 23, 39, 106, 106, 132, 132, 139, 162, 162, 167, 177, 177, 210, 261, 261, 274, 320, 358, 461, 461], "ζ = 1/2": [44, 44, 76, 104, 104, 130, 130, 138, 158, 158, 164, 179, 179, 208, 258, 261, 261, 328, 359, 461, 461], "ζ = 3/4*": [61, 61, 99, 99, 106, 129, 129, 138, 154, 154, 159, 181, 181, 204, 244, 261, 261, 334, 359, 461, 461], "ζ = 1": [69, 69, 96, 96, 120, 128, 128, 138, 153, 153, 155, 181, 181, 201, 238, 261, 261, 337, 358, 461, 461]}}, "density_of_states": {"bin_width_cm-1": 40, "percent_of_modes": [0, 6, 15, 14, 18, 14, 14, 5, 3, 1, 0, 3, 6]}, "mean_frequency_cm-1": 213, "mean_frequency_by_element_cm-1": {"Ca": 181, "P": 203, "O": 363}, "debye_temperature_of_the_mean_frequency_K": 409, "widest_gap_cm-1": 52, "branch_groups": [{"branches": 19, "range_cm-1": [0, 409], "kinetic_energy_percent": {"Ca": 62, "P": 31}}, {"branches": 2, "range_cm-1": [461, 516], "kinetic_energy_percent": {"O": 84, "Ca": 15}}], "zero_point_energy_meV_per_atom": 39.7, "vibrational_free_energy_meV_per_atom": {"50 K": 39, "100 K": 37, "200 K": 21, "298 K": -4, "600 K": -123, "1000 K": -339}, "vibrational_entropy_J_per_K_mol_atoms": {"50 K": 2.2, "100 K": 8.6, "200 K": 20.4, "298 K": 28.9, "600 K": 45.4, "1000 K": 57.9}, "isochoric_heat_capacity_J_per_K_mol_atoms": {"50 K": 5.3, "100 K": 13.3, "200 K": 20.2, "298 K": 22.5, "600 K": 24.3, "1000 K": 24.7}, "isochoric_specific_heat_at_298_K_J_per_g_K": 0.66, "mean_on_site_force_constant_N_per_m": {"Ca": 98, "P": 82, "O": 147}, "rms_displacement_along_one_axis_at_298_K_Å": {"Ca": 0.108, "P": 0.093, "O": 0.109}, "rms_displacement_along_one_axis_at_0_K_Å": {"Ca": 0.055, "P": 0.055, "O": 0.064}, "rms_displacement_by_axis_at_298_K_Å": {"Ca": {"c": 0.103, "perpendicular to c": 0.111}, "P": {"c": 0.079, "perpendicular to c": 0.099}, "O": {"c": 0.16, "perpendicular to c": 0.07}}}, "ground_state": {"method": "r²SCAN", "program": "dft", "energy_above_hull_meV_per_atom": 0, "magnetic_order": "none"}, "notes_on_the_results": {"notes": ["The zone's boundary is listed only where a wave doubles the cell. The softest mode there has 97% of its kinetic energy on Ca. Ca moves furthest."]}, "run_times": {"this_property": ["r²SCAN single point, 9 runs (7 atoms, 256 k-points): 11 to 28 s each on 4 vCPUs (AMD EPYC), summing to 3.7 min.", "r²SCAN single point, 40 runs: from 12 s (14 atoms, 128 k-points) to 42 s (28 atoms, 64 k-points) on 16 vCPUs (AMD EPYC), summing to 18 min.", "r²SCAN DFPT permittivity and Born charges with their ground state (7 atoms, 100 k-points, 600-point k-mesh for the density and further k-points of its own for the field's response): 73 s on 4 vCPUs (AMD EPYC).", "phonopy, phonon spectrum and thermal properties from given force constants (7 atoms): 3 s on 4 vCPUs (AMD EPYC).", "phonopy, phonon density of states from given force constants (7 atoms): 2 s on 4 vCPUs (AMD EPYC).", "phonopy, phonon dispersion from given force constants (7 atoms): 2 s on 4 vCPUs (AMD EPYC).", "Together these used 5.0 vCPU-hours."]}}